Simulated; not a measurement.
{"formula": "Li2Mn3GaO8", "space_group": "C2/m", "property": "electric field gradients and quadrupole couplings", "method": {"name": "r²SCAN+U (U = 1.7 eV on Mn)", "program": "dft", "known_error": "In our tests on 74 crystals, none a known magnet or with a U, 83 quadrupole couplings lay typically 10% from the measured ones, but small ones can be far off, and in four salts with nearly degenerate d orbitals Fe's Mössbauer splittings were mostly 1.6 to 3 times too large."}, "notes": ["The gradients are for atoms at rest. Vzz is the tensor's principal value of largest size. A coupling is the size of eQVzz/h, for the isotope's tabulated quadrupole moment Q (Stone, IAEA, INDC(NDS)-0833, 2021). A site's number counts its element's sites in the structure's order.", "The gradients are those of the magnetic state, whose order, uneven filling of the orbitals or slight distortion can give a site a gradient or an asymmetry that the structure's symmetry forbids. Where it makes a site's atoms differ, the largest is given. An NQR line leaves out the hyperfine field of that order, which would split it.", "The remaining notes are on the crystal's structure and ground state.", "In our tests on oxides, the gap in r²SCAN with a U missed measured ones by 0.5 eV on average, and was about as often too wide as too narrow.", "r²SCAN+U can choose the wrong magnetic order, or give one to a crystal that really has none."], "caution": "Some of these results are doubtful; see the notes after them.", "structure": {"cell": {"a": 10.114, "b": 5.714, "c": 5.784, "beta": 123.23}, "sites": [["Li", "4i", 0.3869, 0, 0.1331], ["Mn", "2a", 0, 0, 0], ["Mn", "4f", 0.25, 0.25, 0.5], ["Ga", "2c", 0, 0, 0.5], ["O", "4i", 0.2373, 0, 0.7109], ["O", "4i", 0.259, 0, 0.2928], ["O", "8j", 0.0238, 0.2275, 0.2681]], "relaxed_in": "r²SCAN+U (U = 1.7 eV on Mn)", "starting_structure": "a calculated one from the Materials Project"}, "values": {"sites": {"Li": {"Vzz_1e21_V_per_m2": -0.027, "asymmetry": 0.08, "isotope": "7Li", "quadrupole_coupling_size_MHz": 0.026, "highest_NQR_line_MHz": 0.013}, "Mn1": {"Vzz_1e21_V_per_m2": -3.16, "asymmetry": 0.58, "isotope": "55Mn", "quadrupole_coupling_size_MHz": 25.2, "highest_NQR_line_MHz": 7.15}, "Mn2": {"Vzz_1e21_V_per_m2": 2.36, "asymmetry": 0.98, "isotope": "55Mn", "quadrupole_coupling_size_MHz": 18.8, "highest_NQR_line_MHz": 4.99}, "Ga": {"Vzz_1e21_V_per_m2": -3.86, "asymmetry": 0.65, "Vzz_axis": "at 44° to its shortest bond (to O)", "isotope": "69Ga", "quadrupole_coupling_size_MHz": 15.9, "highest_NQR_line_MHz": 8.52}, "O1": {"Vzz_1e21_V_per_m2": -4.58, "asymmetry": 0.4, "isotope": "17O", "quadrupole_coupling_size_MHz": 2.84, "highest_NQR_line_MHz": 0.826}, "O2": {"Vzz_1e21_V_per_m2": -6.77, "asymmetry": 0.46, "isotope": "17O", "quadrupole_coupling_size_MHz": 4.19, "highest_NQR_line_MHz": 1.21}, "O3": {"Vzz_1e21_V_per_m2": -4.38, "asymmetry": 0.93, "isotope": "17O", "quadrupole_coupling_size_MHz": 2.71, "highest_NQR_line_MHz": 0.725}}}, "ground_state": {"method": "r²SCAN+U", "program": "dft", "energy_above_hull_meV_per_atom": 5, "magnetic_order": "antiferromagnetic"}, "notes_on_the_results": {"notes": ["By Löwdin's projections, Ga's p orbital along the axis of Vzz holds 0.49 electrons, and the two across it 0.44 each on average. These counts move charge from anions to cations, so they compare only between sites with like neighbours, and to about 0.03 electron. In our tests an imbalance of under 0.2 electron followed the gradient poorly.", "Where the asymmetry is near 1, Vzz's sign and axis say little.", "The remaining notes are on the crystal's structure and ground state.", "The electrons with a U may settle in several states, and this is the lowest that a search found in this cell."]}, "run_times": {"this_property": ["r²SCAN+U single point with electric field gradients (28 atoms, 160 k-points, spin-polarised): 46 s on 16 vCPUs (Intel Xeon).", "r²SCAN+U single point (28 atoms, 160 k-points, spin-polarised): 47 s on 16 vCPUs (Intel Xeon).", "Together these used 25 vCPU-minutes."]}}